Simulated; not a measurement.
{"formula": "Hf2PdAl2", "space_group": "P4/mbm", "property": "Bader charges", "method": {"name": "r²SCAN, with Bader's analysis of the density", "program": "our DFT code", "known_error": "In our tests on over 100 crystals, our DFT code's and VASP's mean charges of an element differed by 0.01 e in the median, and by about 0.3 e at most, in perchlorates, where our DFT code's match a calculation with all the electrons."}, "notes": ["A Bader charge is not an oxidation state: in a salt it's usually smaller, and in an alloy it also counts how the atoms share the space.", "Our own script averages the atoms' charges, and gives any maximum of the density on a bond between two like atoms of a non-metal or metalloid to those atoms.", "Electrons between the atoms, as in an electride, count as an atom's unless the density has a maximum there.", "The values leave out spin–orbit coupling."], "structure": {"cell": {"a": 6.434, "c": 4.325}, "sites": [["Hf", "4g", 0.1673, 0.6673, 0], ["Pd", "2b", 0, 0, 0.5], ["Al", "4h", 0.3598, 0.8598, 0.5]], "relaxed_in": "r²SCAN", "starting_structure": "a calculated one from the Alexandria database"}, "values": {"mean_charges_e": {"Hf": 1.19, "Pd": -2.65, "Al": 0.14}, "mean_basin_volumes_Å3": {"Hf": 16.6, "Pd": 28.3, "Al": 14.0}}, "ground_state": {"method": "r²SCAN", "program": "our DFT code", "energy_above_hull_meV_per_atom": 45, "magnetic_order": "none"}, "run_times": {"this_property": ["Our DFT code, r²SCAN single point with Bader charges (10 atoms, 504 k-points): 52 s on 4 vCPUs (AMD EPYC)."]}}